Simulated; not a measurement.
{"formula": "La2Ga3Al3", "space_group": "P-6m2", "property": "orbital make-up of the electronic states", "method": {"name": "r²SCAN, with Löwdin's projections of the states", "program": "our DFT code", "known_error": "In our tests on 61 crystals, our DFT code and VASP agreed within 0.05 eV on a centre and 1 point on a share nine times in ten, but another choice of orbitals often changes a share by 10 to 60% of itself, and typically moves a centre by 0.1 eV, or by 0.3 for an early metal's d and 0.7 for a metal's p."}, "notes": ["Our DFT code projects the states on free atoms' orbitals, made orthogonal by Löwdin's method, and our own script averages over energy, so counts and shares are approximate.", "A shell's centre is the mean energy of the middle 80% of its filled states, over all its element's atoms, and its marks are the means around their 10% and 90% points. Its count includes its share of the bonds, so a formally empty shell has one too.", "Energies are from the Fermi level, and states are counted down to −12 eV, or −17 for La 5d, Ga 4s, Ga 4p and Al 3p. A shell may have gaps between its marks, so its centre is a mean and needn't be a level. Weight in a distant band can pull a mark far out, and the centre too.", "Densities of states are of both spins, and are converged to about 5%, except beside narrow peaks and in dips. Those at the Fermi level are averaged over about 0.1 eV, so beside a steep edge they take in its tail.", "The rest of the states lies in shells that aren't named, such as most elements' outer s, or in no orbital, as between the atoms. Most metals' empty p shells aren't projected on, so their neighbours' counts and shares take in part of that weight.", "The d shell of La is wide enough to take in part of the neighbours' states, so its weight in the filled states and at the Fermi level can be too high.", "The f shell of La is empty in the free atom, so its count is mixed in from other states, and its weight in the filled states and at the Fermi level depends much on the projection."], "structure": {"cell": {"a": 6.718, "c": 4.483}, "sites": [["La", "1a", 0, 0, 0], ["La", "1d", "1/3", "2/3", 0.5], ["Ga", "3j", 0.5296, 0.4704, 0], ["Al", "3k", 0.8027, 0.1973, 0.5]], "relaxed_in": "r²SCAN", "starting_structure": "a calculated one from the Open Quantum Materials Database"}, "values": {"filled_shells": {"La 5d": {"electrons_per_atom": 2.4, "centre_eV": -1.96, "lower_mark_eV": -5.4, "upper_mark_eV": -0.5}, "La 4f": {"electrons_per_atom": 0.1, "centre_eV": -1.33, "lower_mark_eV": -4.1, "upper_mark_eV": -0.2}, "Ga 4s": {"electrons_per_atom": 1.1, "centre_eV": -5.94, "lower_mark_eV": -9.6, "upper_mark_eV": -2.2}, "Ga 4p": {"electrons_per_atom": 2.1, "centre_eV": -2.93, "lower_mark_eV": -7.8, "upper_mark_eV": -0.7}, "Al 3p": {"electrons_per_atom": 2.0, "centre_eV": -3.08, "lower_mark_eV": -8.3, "upper_mark_eV": -0.7}}, "states_at_the_fermi_level_per_eV_per_atom": 0.31, "mean_states_per_eV_per_atom_in_ranges_from_the_fermi_level": {"−1.5 to 0 eV": 0.58, "−0.3 to 0 eV": 0.34, "0 to 0.3 eV": 0.27, "0 to 1.5 eV": 0.39}, "shares_at_the_fermi_level_percent": {"La 5d": 37, "Al 3p": 26, "Ga 4p": 25, "La 4f": 6, "Ga 4s": 2, "the rest": 5}, "states_at_the_fermi_level_per_eV_per_atom_of_its_element": {"La 5d": 0.46, "La 4f": 0.07, "Ga 4s": 0.018, "Ga 4p": 0.21, "Al 3p": 0.21}}, "ground_state": {"method": "r²SCAN", "program": "our DFT code", "energy_above_hull_meV_per_atom": 43, "magnetic_order": "none"}, "notes_on_the_results": {"notes": ["Within 1.5 eV of the Fermi level the density of states, per eV and atom and averaged over about 0.1 eV, is highest (0.87) at −1.00 eV. It stays above half of that from −2.18 to −0.48 eV, which reaches beyond those 1.5 eV. Within 1.5 eV of the Fermi level it is lowest (0.23) at +0.30 eV."]}, "run_times": {"this_property": ["Our DFT code, r²SCAN single point with density of states (8 atoms, 288 k-points, 2,160-point k-mesh for the density of states): 56 s on 4 vCPUs (AMD EPYC)."]}}